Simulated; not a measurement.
{"formula": "Ba4Pt2Ag5", "space_group": "P2/m", "property": "plasma frequency and Fermi velocity", "method": {"name": "r²SCAN", "program": "The DFT code and BoltzTraP2 26.3.1", "known_error": "In our tests on 28 metals, its plasma frequencies missed the measured ones by 13% in the median and were mostly too high, most of all in the magnets Fe and FeSn, at 1.7 and 2.6 times the measured."}, "notes": ["BoltzTraP2 interpolated the bands from 465 irreducible k-points. The sums over the Fermi surface are at 300 K, without spin–orbit coupling. The plasma frequency is Drude's, unscreened. All electrons are taken to have one mean free path λ, which isn't calculated. Correlations that make electrons heavier are left out."], "values": {"plasma_frequency_eV": 2.73, "rms_fermi_velocity_1e5_m_per_s": 5.25, "resistivity_times_mean_free_path_1e-16_ohm_m2": 35.7, "lowest_plasma_frequency_eV": 2.58, "highest_plasma_frequency_eV": 2.9, "resistivity_times_mean_free_path_along_best_axis_1e-16_ohm_m2": 31.3, "resistivity_times_mean_free_path_along_worst_axis_1e-16_ohm_m2": 43.3}, "structure": {"cell": {"a": 7.74, "b": 4.493, "c": 9.314, "beta": 92.16}, "sites": [["Ba", "2m", 0.2615, 0, 0.3879], ["Ba", "2m", 0.2843, 0, 0.8489], ["Pt", "2n", 0.4378, 0.5, 0.6329], ["Ag", "1b", 0, 0.5, 0], ["Ag", "2n", 0.0786, 0.5, 0.6362], ["Ag", "2n", 0.3501, 0.5, 0.1202]], "relaxed_in": "r²SCAN", "starting_structure": "a calculated one from the Alexandria database"}, "ground_state": {"method": "r²SCAN", "program": "dft", "energy_above_hull_meV_per_atom": 84, "magnetic_order": "none"}, "notes_on_the_results": {"notes": ["The plasma frequency is 2.90 eV along [101], 2.71 at 11° from [10−1] and 2.58 along b, with a root mean square of 2.73. On their own k-mesh, these sums have 0.31 states per eV and atom at the Fermi level.", "The resistivity times λ is 31.3 × 10⁻¹⁶ Ω m² at 4° from [101], 34.6 at 15° from [10−1] and 43.3 along b, with a harmonic mean of 35.7."]}, "run_times": {"this_property": ["r²SCAN single point with band energies, 5 runs (11 atoms, 140 k-points): from 8 s (bands at 72 k-points) to 22 s (bands at 465 k-points) on 16 vCPUs (AMD EPYC), summing to 76 s.", "BoltzTraP2, band interpolation and Boltzmann transport, 3 runs (11 atoms): from 3 s (5 bands, 72 irreducible k-points) to 4 s (6 bands, 465 irreducible k-points) on 4 vCPUs (AMD EPYC), summing to 11 s.", "Together these used 21 vCPU-minutes."]}}